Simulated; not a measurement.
{"formula": "CsPbCl3", "space_group": "Pnma", "property": "orbital make-up of the electronic states", "method": {"name": "r²SCAN+rVV10, with Löwdin's projections of the states", "program": "our DFT code", "known_error": "In our tests on 61 crystals, our DFT code and VASP agreed within 0.05 eV on a centre and 1 point on a share nine times in ten, but another choice of orbitals often changes a share by 10 to 60% of itself, and typically moves a centre by 0.1 eV, or by 0.3 for an early metal's d and 0.7 for a metal's p."}, "notes": ["Our DFT code projects the states on free atoms' orbitals, made orthogonal by Löwdin's method, and our own script averages over energy, so counts and shares are approximate.", "A shell's centre is the mean energy of the middle 80% of its filled states, over all its element's atoms, and its marks are the means around their 10% and 90% points. Its count includes its share of the bonds, so a formally empty shell has one too.", "Energies are from the valence-band top, and states are counted down to −17 eV. A shell may have gaps between its marks, so its centre is a mean and needn't be a level. Weight in a distant band can pull a mark far out, and the centre too.", "The shares of the highest filled and the lowest empty state are means over any states that are degenerate with them. Those within 0.3 eV can differ, since a flatter band nearby can outweigh that state.", "The rest of the states lies in shells that aren't named, such as most elements' outer s, or in no orbital, as between the atoms. Most metals' empty p shells aren't projected on, so their neighbours' counts and shares take in part of that weight.", "The empty d shell of Cs isn't projected on, so the other atoms' shares take in part of that weight.", "These states are calculated without spin–orbit coupling, which would split Cs 5p and Pb 6p.", "The remaining notes are on the crystal's structure and ground state.", "Without spin–orbit coupling, the gap in r²SCAN+rVV10 of a halide of Tl or Pb is typically about 10% too narrow.", "With spin–orbit coupling a gap in r²SCAN+rVV10 is usually too narrow, so it needn't be nearer the real one than the gap without."], "structure": {"cell": {"a": 8.013, "b": 11.23, "c": 7.682}, "sites": [["Cs", "4c", 0.0592, 0.25, 0.4824], ["Pb", "4a", 0, 0, 0], ["Cl", "4c", 0.4925, 0.25, 0.5655], ["Cl", "8d", 0.2011, 0.5343, 0.6971]], "relaxed_in": "r²SCAN+rVV10", "starting_structure": "a calculated one from the Open Quantum Materials Database"}, "values": {"filled_shells": {"Cs 5p": {"electrons_per_atom": 6.0, "centre_eV": -7.53, "lower_mark_eV": -7.6, "upper_mark_eV": -7.4}, "Pb 6s": {"electrons_per_atom": 1.9, "centre_eV": -6.68, "lower_mark_eV": -9.0, "upper_mark_eV": -1.2}, "Pb 6p": {"electrons_per_atom": 1.3, "centre_eV": null, "lower_mark_eV": null, "upper_mark_eV": -2.5}, "Cl 3p": {"electrons_per_atom": 5.6, "centre_eV": -2.58, "lower_mark_eV": -4.1, "upper_mark_eV": -1.8}}, "shares_within_0.3_eV_of_the_valence_band_top_percent": {"Cl 3p": 66, "Pb 6s": 30, "Pb 6p": 3, "the rest": 1}, "shares_within_0.3_eV_of_the_conduction_band_bottom_percent": {"Pb 6p": 83, "Cl 3p": 4, "the rest": 13}, "shares_of_the_highest_filled_state_percent": {"Cl 3p": 68, "Pb 6s": 31}, "shares_of_the_lowest_empty_state_percent": {"Pb 6p": 86, "Cl 3p": 2, "the rest": 12}}, "ground_state": {"method": "r²SCAN+rVV10", "program": "our DFT code", "energy_above_hull_meV_per_atom": 10, "magnetic_order": "none"}, "notes_on_the_results": {"notes": ["Part of Pb 6p lies far down, among the s bands, which pull its lower mark down to −14.9 eV, and can pull its centre too, which comes out at −5.43 eV, so neither is given as a value.", "The highest energy at which Cs 5p holds most of the states is −7.41 eV, with no empty range between that and the next filled states."]}, "run_times": {"this_property": ["Our DFT code, r²SCAN+rVV10 single point with density of states (20 atoms, 36 k-points, 280-point k-mesh for the density of states): 42 s on 16 vCPUs (AMD EPYC)."]}}